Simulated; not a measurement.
{"formula": "Mo3S4", "space_group": "P-1", "property": "orbital make-up of the electronic states", "method": {"name": "r²SCAN, with Löwdin's projections of the states", "program": "our DFT code", "known_error": "In our tests on 61 crystals, our DFT code and VASP agreed within 0.05 eV on a centre and 1 point on a share nine times in ten, but another choice of orbitals often changes a share by 10 to 60% of itself, and typically moves a centre by 0.1 eV, or by 0.3 for an early metal's d and 0.7 for a metal's p."}, "notes": ["Our DFT code projects the states on free atoms' orbitals, made orthogonal by Löwdin's method, and our own script averages over energy, so counts and shares are approximate.", "A shell's centre is the mean energy of the middle 80% of its filled states, over all its element's atoms, and its marks are the means around their 10% and 90% points. Its count includes its share of the bonds, so a formally empty shell has one too.", "Energies are from the Fermi level, and states are counted down to −17 eV. A shell may have gaps between its marks, so its centre is a mean and needn't be a level. Weight in a distant band can pull a mark far out, and the centre too.", "Densities of states are of both spins, and are converged to about 5%, except beside narrow peaks and in dips. Those at the Fermi level are averaged over about 0.1 eV, so beside a steep edge they take in its tail.", "The rest of the states lies in shells that aren't named, such as most elements' outer s, or in no orbital, as between the atoms. Most metals' empty p shells aren't projected on, so their neighbours' counts and shares take in part of that weight.", "The remaining notes are on the crystal's structure and ground state.", "The measured crystal that matches it was made under high pressure, and may be only metastable at normal pressure.", "A real form can lie above another if it is made at high pressure or temperature. DFT can also misrank two forms, as r²SCAN puts rutile above anatase, and hcp Co above bcc."], "caution": "The crystal's structure or ground state is in some doubt; see the notes after the results.", "structure": {"cell": {"a": 6.394, "b": 6.652, "c": 6.832, "alpha": 104.17, "beta": 117.54, "gamma": 103.95}, "sites": [["Mo", "2i", 0.0156, 0.0137, 0.3075], ["Mo", "2i", 0.2875, 0.5017, 0.0057], ["Mo", "2i", 0.4429, 0.9815, 0.6766], ["S", "2i", 0.0115, 0.7051, 0.4301], ["S", "2i", 0.0579, 0.7689, 0.9769], ["S", "2i", 0.4475, 0.2143, 0.0324], ["S", "2i", 0.4623, 0.2789, 0.5465]], "relaxed_in": "r²SCAN", "starting_structure": "a measured one from the Crystallography Open Database"}, "values": {"filled_shells": {"Mo 4d": {"electrons_per_atom": 5.2, "centre_eV": -3.32, "lower_mark_eV": -8.4, "upper_mark_eV": -0.6}, "S 3p": {"electrons_per_atom": 4.3, "centre_eV": -5.06, "lower_mark_eV": -7.1, "upper_mark_eV": -2.7}}, "states_at_the_fermi_level_per_eV_per_atom": 0.27, "mean_states_per_eV_per_atom_in_ranges_from_the_fermi_level": {"−1.5 to 0 eV": 0.5, "−0.3 to 0 eV": 0.45, "0 to 0.3 eV": 0.34, "0 to 1.5 eV": 0.55}, "shares_at_the_fermi_level_percent": {"Mo 4d": 80, "S 3p": 13, "the rest": 7}, "states_at_the_fermi_level_per_eV_per_atom_of_its_element": {"Mo 4d": 0.5, "S 3p": 0.063}}, "ground_state": {"method": "r²SCAN", "program": "our DFT code", "energy_above_hull_meV_per_atom": 74, "magnetic_order": "antiferromagnetic"}, "notes_on_the_results": {"notes": ["Within 1.5 eV of the Fermi level the density of states, per eV and atom and averaged over about 0.1 eV, is highest (0.83) at the upper end of that range. Within 1.5 eV of the Fermi level it is lowest (0.26) at +0.05 eV.", "The remaining notes are on the crystal's structure and ground state.", "Another structure of this formula, a measured one (COD 1539033) in space group R-3, lies 23 meV per atom below the crystal.", "DFT often gives a metal weak moments that the real one lacks, so this one's may not be real."]}, "run_times": {"this_property": ["Our DFT code, r²SCAN single point with density of states (28 atoms, 5×5×5 k-mesh, 640-point k-mesh for the density of states, spin-polarised): 2.8 min on 16 vCPUs (AMD EPYC)."]}}